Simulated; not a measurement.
{"material": "amorphous In₄₉Zn₂₆Sn₂₅ oxide", "nominal_atomic_percent": {"In": 19.64, "O": 59.92, "Sn": 10.02, "Zn": 10.42}, "how_its_cells_were_made": "The learned potential PET-MAD-S 1.6 cooled 6 melts of about 102 atoms (starting temperature 3400 to 4300 K) at 75 to 96 K/ps, with its pressure corrected to DFT's, to 45% of their starting temperature, and then to 300 K in a few ps. VASP, in r²SCAN+rVV10 without spin, then relaxed each glass's atoms and volume at 0 K. Springs kept the hot anions from pairing. So fast a quench leaves more disorder than a real glass has, and the composition may really crystallise or unmix.", "cell": "Number 4 of 6. One cell's values scatter about the glass's.", "atoms_in_the_cell": {"In": 20, "O": 60, "Sn": 10, "Zn": 10}, "structure": {"method": "A learned potential's quench, last relaxed in r²SCAN+rVV10 by our DFT code.", "cubic_cell_side_angstrom": 10.976, "positions_angstrom": {"In": [[2.86, 0.91, 2.4], [8.35, 5.83, 2.2], [2.08, 6.74, 9.63], [1.5, 8.31, 6.07], [8.01, 0.14, 5.36], [1.85, 4.49, 6.61], [5.83, 2.32, 3.14], [5.11, 6.26, 7.73], [9.56, 5.25, 5.98], [10.41, 6.96, 8.31], [2.43, 1.42, 8.76], [10.7, 0.62, 7.19], [5.17, 8.52, 5.16], [8.68, 8.14, 4.42], [5.33, 0.15, 7.65], [10.75, 3.66, 8.9], [3.17, 0.72, 5.5], [5.0, 1.06, 10.82], [0.21, 10.76, 4.13], [0.02, 1.02, 0.29]], "O": [[6.39, 1.09, 9.3], [8.3, 3.79, 2.42], [2.53, 8.64, 10.63], [1.71, 7.54, 2.29], [4.26, 5.83, 2.45], [4.44, 0.93, 3.72], [6.01, 2.33, 1.12], [5.59, 5.04, 9.86], [9.09, 8.39, 9.23], [9.31, 5.1, 8.18], [7.11, 7.36, 3.0], [5.16, 10.1, 0.58], [3.88, 1.68, 7.2], [1.09, 8.23, 8.08], [8.29, 3.7, 5.46], [9.32, 6.14, 4.12], [6.83, 1.39, 6.62], [1.28, 10.5, 6.07], [5.49, 3.86, 4.44], [9.86, 7.37, 2.07], [3.7, 2.56, 9.99], [7.65, 1.42, 3.68], [8.9, 10.36, 7.18], [10.79, 9.7, 0.33], [8.98, 1.06, 0.6], [0.68, 0.33, 9.07], [0.02, 8.53, 4.52], [7.04, 6.76, 8.17], [9.15, 7.44, 6.56], [2.65, 4.35, 4.68], [3.81, 7.54, 8.63], [0.06, 6.95, 10.36], [3.89, 10.8, 9.26], [4.9, 9.01, 3.15], [10.82, 3.76, 4.86], [8.23, 6.29, 0.11], [3.15, 7.53, 4.94], [8.2, 3.47, 10.03], [2.69, 3.02, 2.06], [0.67, 6.2, 5.68], [2.9, 5.34, 10.94], [1.76, 1.51, 4.25], [3.82, 4.72, 7.33], [7.13, 9.09, 5.65], [9.92, 1.11, 5.25], [5.51, 6.47, 5.62], [10.73, 2.03, 2.66], [4.28, 10.06, 6.16], [1.17, 2.66, 7.5], [0.77, 5.07, 2.55], [9.05, 10.08, 3.65], [0.65, 2.89, 10.55], [5.32, 7.54, 0.22], [9.56, 2.11, 8.11], [1.88, 10.11, 3.01], [1.02, 5.35, 8.37], [2.04, 0.47, 0.58], [7.93, 9.21, 0.95], [6.08, 9.29, 8.46], [6.57, 3.83, 7.85]], "Sn": [[7.56, 5.29, 9.45], [4.48, 8.96, 9.93], [4.28, 5.45, 4.39], [0.26, 6.76, 3.53], [9.52, 8.06, 0.21], [9.26, 2.72, 3.97], [7.67, 2.23, 8.42], [7.85, 8.66, 7.69], [6.17, 8.6, 1.66], [1.25, 3.33, 3.46]], "Zn": [[6.47, 3.38, 5.97], [3.07, 8.52, 3.21], [4.8, 5.68, 0.5], [8.63, 10.77, 1.92], [7.97, 2.67, 0.82], [1.53, 9.32, 1.21], [2.38, 5.82, 1.74], [2.38, 3.45, 0.21], [1.03, 9.5, 9.57], [4.68, 3.59, 8.68]]}}, "density": {"method": "The volume that VASP's r²SCAN+rVV10 gave after the learned potential's quench.", "known_error": "It was 4% from the measured density (root mean square) in 45 oxide glasses and dense films.", "g_per_cm3": 6.4}, "thermal_conductivity": {"method": "Calculated by the harmonic theory of Allen and Feldman, in r²SCAN+rVV10 without spin, by our plane-wave PAW DFT code. That relaxed the cell's atoms again at its volume, to 0.003 eV/Å, and found its force constants by perturbation theory, at 500 eV and Γ. They were interpolated to 4×4×4 wavevectors, with the long-ranged forces of the Born charges. A mode's diffusivity sums its couplings to the others by the heat flux, and we gave that sum's delta function a Gaussian's standard deviation of 0.99 meV, which is four spacings of the lower half of the modes. The modes have Bose–Einstein statistics, and the structure is frozen at every temperature. Anharmonicity, the long free paths of sound waves, any electrons' heat and a film's interfaces are left out.", "known_error": "It usually reads low, and it failed its check on films. For about 55 bulk oxide glasses at room temperature, it gave a median 0.8 of the measured value, and 0.65 to 1.1 for eight in ten. About a quarter of those were measured as diffusivities, which we multiplied by our own heat capacities. For 19 oxide and nitride films the median was 0.8 too, but that range was 0.5 to 1.6, and it predicted the changes between one laboratory's films no better than assuming none. In–Zn and In–Ga–Zn oxides read 0.45 to 0.75, and no oxide of Hf or Zr could be checked. Other temperatures are nearly unchecked, and the cold values can be much lower still, as Si₃N₄'s was at 100 K.", "at_300_k_w_per_m_k": 0.733, "along_x_y_and_z_at_300_k_w_per_m_k": [0.709, 0.751, 0.738], "by_temperature_w_per_m_k": {"100 K": 0.425, "150 K": 0.549, "200 K": 0.634, "250 K": 0.692, "300 K": 0.733, "400 K": 0.781, "500 K": 0.807, "600 K": 0.823}}, "dielectric_response": {"method": "Perturbation theory in r²SCAN+rVV10 by our DFT code, on a shifted 2×2×2 mesh, with the ions' part from the harmonic modes at Γ. One soft mode can dominate that part in a cell.", "known_error": "These weren't themselves checked against measurements. In 356 oxide cells both constants were a median 2% above those of a method in VASP, whose static constant erred by about 25% against measured oxides. That one was 1.6 to 1.8 times too high for five of nine films with much La or Zr, and only 0.4 to 0.6 of the four highest measured constants, those of Nb₂O₅, SrTa₂O₆, LaLuO₃ and a bismuth borate.", "electronic_dielectric_constant": 4.35, "static_dielectric_constant": 14.6, "mean_born_charges_e": {"In": 3.22, "O": -2.1, "Sn": 4.02, "Zn": 2.15}}, "run_times": ["r²SCAN+rVV10 relaxation, perturbation theory with a field and Allen–Feldman sums in our DFT code (100 atoms): 555 s on 16 vCPUs (AMD EPYC)."]}